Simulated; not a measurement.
{"formula": "Sc5Bi3", "space_group": "Pnma", "property": "vacancy", "of": {"defect": "Bi vacancy", "site": ["Bi", "4c", 0.4746, 0.25, 0.0982], "charge": 0}, "method": {"name": "r²SCAN supercell, relaxed in a fixed cell", "program": "dft", "known_error": "In 25 pure metals the vacancy's energy was 0.3 eV from the measured one on average and up to 1.1 eV off; no alloy or metallic compound was checked, and of magnetic compounds only two oxides, whose O vacancies were 0.3 and 0.9 eV too high."}, "notes": ["It is in a ferromagnetic supercell of 64 atoms that repeats every 11.9 Å.", "In the compound the chemical potential of Bi is at most its element's, and wherever it is lower, the vacancy costs less by as much.", "An element's sites are numbered in the order in which the structure lists them.", "The values leave out spin–orbit coupling."], "caution": "The crystal's structure or ground state is in some doubt; see the notes after the results.", "values": {"formation_energy_with_its_atom_put_in_its_element_eV": 2.88, "the_same_with_no_atom_moved_eV": 3.48, "element_as": "rhombohedral Bi (space group R-3m)", "change_of_net_moment_muB": 4.3}, "structure": {"cell": {"a": 11.322, "b": 8.936, "c": 7.814}, "sites": [["Sc", "4c", 0.006, 0.25, 0.0207], ["Sc", "4c", 0.231, 0.25, 0.324], ["Sc", "4c", 0.2878, 0.25, 0.8393], ["Sc", "8d", 0.065, 0.0645, 0.6932], ["Bi", "4c", 0.4746, 0.25, 0.0982], ["Bi", "8d", 0.1755, 0.5091, 0.064]], "relaxed_in": "r²SCAN", "starting_structure": "a calculated one from the Materials Project"}, "ground_state": {"method": "r²SCAN", "program": "dft", "energy_above_hull_meV_per_atom": 0, "magnetic_order": "ferromagnetic", "kind_of_order_is_decided_in_this_method": false}, "notes_on_the_results": {"notes": ["Of the sites that DFT relaxed, the cheapest is Bi1.", "Relaxing moves the nearest atoms: 8 Sc by between 0.71 Å inwards and 0.11 Å outwards. The distances that shorten by 0.4 Å or more, to under 3.6 Å, are 2 Sc–Sc from 3.82 to 3.26 Å.", "A learned potential (PET-OMat) gave DFT its first guesses, and found no other low minimum by pushing the atoms around this vacancy. From the undistorted crystal, DFT reached the same energy. Also relaxed: Bi2, 0.75 eV higher (its largest move is Sc's 0.19 Å). That comparison is only on the relaxation's coarser k-points.", "The remaining notes are on the crystal's structure and ground state.", "The magnetic order is undecided, since the lowest states are too close to rank with confidence. DFT often gives a metal weak moments that the real one lacks, so this one's may not be real."]}, "run_times": {"this_property": ["The learned potential PET-OMat, relaxations of a supercell with a vacancy (63 atoms, 2 defect positions): 26 s on 16 vCPUs (AMD EPYC).", "r²SCAN relaxation in a fixed cell, 5 runs (16 k-points, spin-polarised): from 3.5 min (64 atoms, 4 steps) to 15 min (63 atoms, 8 steps) on 16 vCPUs (AMD EPYC), summing to 35 min.", "r²SCAN single point, 5 runs (spin-polarised): from 46 s (32 atoms, 32 k-points) to 11 min (63 atoms, 96 k-points) on 16 vCPUs (AMD EPYC), summing to 28 min.", "Together these used 17 vCPU-hours.", "Its runs, timed or not, include those on the perfect crystal, but not any shared ones behind its element's energy."]}}